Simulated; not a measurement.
{"material": "amorphous Sb₂₈Se₇₂", "nominal_atomic_percent": {"Sb": 28.0, "Se": 72.0}, "how_its_cells_were_made": "A learned potential (a NEP) cooled 6 melts of about 100 atoms (starting temperature 1200 K) at 0.7 K/ps, under 0.3 GPa, and another, PET-MAD, annealed them. VASP, in r²SCAN+rVV10 without spin, then relaxed each glass's atoms and volume at 0 K. The melts were cooled under a load, which was chosen to bring six trial glasses near their measured densities. So fast a quench leaves more disorder than a real glass has, and the composition may really crystallise or unmix.", "cell": "Number 3 of 6. One cell's values scatter about the glass's.", "atoms_in_the_cell": {"Sb": 28, "Se": 72}, "structure": {"method": "A learned potential's quench, last relaxed in r²SCAN+rVV10 by our DFT code.", "cubic_cell_side_angstrom": 14.359, "positions_angstrom": {"Sb": [[0.82, 4.27, 5.6], [9.75, 13.98, 7.11], [6.23, 2.68, 0.97], [10.89, 9.59, 5.44], [0.02, 0.89, 11.71], [4.37, 5.41, 6.32], [11.94, 7.2, 13.21], [6.32, 2.39, 11.37], [5.34, 8.79, 11.3], [0.83, 4.43, 10.28], [7.55, 13.59, 2.99], [10.79, 4.13, 9.67], [0.63, 13.01, 2.19], [2.6, 11.13, 7.17], [3.31, 5.24, 13.34], [12.46, 11.43, 9.19], [1.45, 10.24, 10.8], [0.98, 8.82, 2.42], [11.94, 10.42, 1.1], [10.14, 0.59, 10.88], [7.83, 3.77, 7.05], [8.85, 8.22, 2.39], [5.04, 6.16, 2.27], [3.26, 0.73, 9.17], [5.0, 13.25, 12.6], [7.55, 7.61, 6.03], [13.41, 7.77, 8.06], [12.47, 0.57, 4.28]], "Se": [[6.72, 9.55, 13.4], [9.43, 12.4, 11.34], [11.67, 11.86, 11.69], [5.55, 11.51, 1.49], [5.33, 12.74, 5.75], [13.28, 3.17, 7.11], [1.03, 12.09, 14.15], [0.7, 1.44, 9.22], [4.4, 11.19, 10.9], [0.17, 5.73, 1.46], [11.7, 3.81, 2.82], [2.89, 10.51, 3.16], [4.69, 1.86, 13.43], [0.57, 9.76, 14.24], [3.08, 6.19, 4.18], [10.1, 7.25, 4.47], [2.64, 2.22, 6.39], [8.81, 5.62, 8.55], [13.39, 3.49, 1.37], [12.83, 5.79, 10.41], [0.13, 13.78, 5.58], [2.57, 9.06, 8.77], [9.94, 3.04, 5.64], [2.49, 6.36, 11.12], [6.72, 8.86, 3.86], [7.34, 12.77, 0.51], [11.73, 14.3, 8.79], [0.72, 2.26, 2.74], [6.49, 14.19, 10.71], [8.74, 8.46, 13.0], [9.23, 9.5, 10.95], [8.63, 1.92, 9.31], [1.93, 5.53, 7.55], [11.56, 4.6, 6.36], [2.2, 0.41, 4.97], [5.75, 5.46, 12.35], [1.61, 0.96, 1.02], [3.6, 7.4, 0.46], [13.52, 10.59, 3.18], [5.08, 11.82, 7.95], [8.49, 1.1, 13.34], [8.93, 11.67, 8.11], [9.76, 10.64, 2.65], [0.12, 6.52, 13.65], [14.14, 9.86, 6.46], [13.37, 9.11, 10.37], [6.97, 5.14, 14.33], [13.57, 6.58, 4.95], [10.93, 8.42, 7.84], [10.17, 1.53, 0.52], [4.16, 3.73, 2.13], [12.53, 13.84, 1.9], [10.75, 4.96, 13.69], [11.78, 7.84, 1.4], [1.0, 8.1, 5.3], [0.52, 12.38, 9.62], [11.39, 12.82, 5.42], [3.98, 13.31, 1.44], [8.46, 10.66, 6.01], [9.43, 5.02, 11.73], [6.11, 0.39, 6.74], [4.36, 3.03, 9.71], [3.71, 9.65, 5.22], [0.72, 3.2, 12.64], [5.18, 0.44, 2.94], [11.96, 2.15, 11.86], [7.04, 5.23, 4.94], [7.41, 8.7, 9.68], [7.0, 1.58, 4.93], [5.16, 7.67, 7.31], [2.76, 14.13, 11.59], [9.18, 1.31, 2.67]]}}, "density": {"method": "The volume that VASP's r²SCAN+rVV10 gave after the learned potential's quench.", "known_error": "It was about 4% under the measured density in 32 chalcogenide glasses and films.", "g_per_cm3": 5.1}, "thermal_conductivity": {"method": "Calculated by the harmonic theory of Allen and Feldman, in r²SCAN+rVV10 without spin, by our plane-wave PAW DFT code. That relaxed the cell's atoms again at its volume, to 0.003 eV/Å, and found its force constants by perturbation theory, at 300 eV and Γ. They were interpolated to 4×4×4 wavevectors. The long-ranged forces of the Born charges are left out in this cell, where the filled and empty levels at that k-point, which may be a defect's, lie within 0.5 eV, and the levels there are smeared by 0.05 eV. A mode's diffusivity sums its couplings to the others by the heat flux, and we gave that sum's delta function a Gaussian's standard deviation of 0.33 meV, which is four spacings of the lower half of the modes. The modes have Bose–Einstein statistics, and the structure is frozen at every temperature. Anharmonicity, the long free paths of sound waves, any electrons' heat and a film's interfaces are left out.", "known_error": "It usually reads low, and it failed its check on changes. For about 35 chalcogenide glasses and films at room temperature, it gave a median of about 0.75 of the measured value, and 0.6 to 1.15 for eight in ten. Most bulk selenides read about 0.7, as did Ge₂Sb₂Te₅, the best-measured film, while one laboratory's films and two Te-rich glasses mostly read high. It followed the changes among bulk Ge–Ga–Se glasses, but among like tellurides it did worse than assuming none. Other temperatures are unchecked, and many such glasses soften or crystallise below 600 K.", "at_300_k_w_per_m_k": 0.156, "along_x_y_and_z_at_300_k_w_per_m_k": [0.174, 0.151, 0.143], "by_temperature_w_per_m_k": {"100 K": 0.143, "150 K": 0.151, "200 K": 0.153, "250 K": 0.155, "300 K": 0.156, "400 K": 0.157, "500 K": 0.157, "600 K": 0.157}}, "run_times": ["r²SCAN+rVV10 relaxation, perturbation theory and Allen–Feldman sums in our DFT code (100 atoms): 1,065 s on 16 vCPUs (AMD EPYC)."]}